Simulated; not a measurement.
{"formula": "Ba2CoReO6", "space_group": "Fm-3m", "property": "magnetic ground state among collinear orders", "method": {"name": "r²SCAN+U (U = 2.3 eV on Co)", "program": "dft", "known_error": "On oxides and halides with a U in our tests, it told rightly whether a magnet has a net moment or is an antiferromagnet in 158 of 184, missed measured ordered moments by 0.3 μB on average, and gave an order to 10 of 11 that really have none. Its competing phases and elements may have used one too. Put on one zero, their energies agreed within 0.13 meV per atom in nine of ten, but about one magnetic run in fifty ended in another state."}, "notes": ["The moments are spins alone, and a site's is that within a sphere whose radius is about 0.4 of its atom's shortest bond. That holds only a third to three quarters of a 4d or 5d ion's spin.", "The values with spin–orbit coupling rest on a further run, with no atom moved and the spins started along c. All the others leave it out.", "The magnetic orders were compared without spin–orbit coupling, which is strong on Re, and can change which is lowest."], "caution": "Some of these results are doubtful; see the notes after them.", "values": {"magnetic_order": "ferrimagnetic", "kind_of_order_is_decided_in_this_method": true, "net_moment_μB_per_formula_unit": 2.0, "magnetisation_T": 0.18, "site_moments_μB": {"Co": 2.6, "Re": -0.4}, "with_spin_orbit": {"sizes_of_spin_moments_μB": {"Co": 2.6, "Re": 0.39}, "net_spin_moment_μB_per_formula_unit": 2.04}, "without_it_on_the_same_k_points": {"sizes_of_spin_moments_μB": {"Co": 2.6, "Re": 0.4}, "net_spin_moment_μB_per_formula_unit": 2.0}, "list_of_orders": [{"order": "parallel spins on Co with Re opposed", "energy_meV_per_magnetic_atom": 0}, {"order": "spins opposed in 1/4 of the Co–Co pairs at 5.72 Å", "energy_meV_per_magnetic_atom": 15.7}, {"order": "spins opposed in half of the Co–Co pairs at 5.72 Å", "energy_meV_per_magnetic_atom": 32}, {"order": "spins opposed in 2/3 of the Co–Co pairs at 5.72 Å", "energy_meV_per_magnetic_atom": 41}]}, "structure": {"cell": {"a": 8.095}, "sites": [["Ba", "8c", 0.25, 0.25, 0.25], ["Co", "4a", 0, 0, 0], ["Re", "4b", 0.5, 0.5, 0.5], ["O", "24e", 0.2625, 0, 0]], "relaxed_in": "r²SCAN+U (U = 2.3 eV on Co)", "starting_structure": "a calculated one from the Materials Project"}, "measured": ["The measured magnetic order is antiferromagnetic (quoted by Park et al., Journal of Magnetics, 2007).", "A real order can be non-collinear, or repeat over a longer distance than any of the few arrangements that are calculated."], "ground_state": {"method": "r²SCAN+U", "program": "dft", "energy_above_hull_meV_per_atom": 12}, "notes_on_the_results": {"notes": ["By their coarse meshes of k-points, the list's energies can be several meV off.", "The lowest calculated mixture of competing phases rests on the fitted energy of Co, with which that metal's compounds are usually off by 0.1 eV for each of its atoms, and seldom by over 0.3. Alloys and other metal-rich compounds of Co are left out in r²SCAN+U, and one of them might lower the mixture.", "The pairs that O bridges at over 140° are Co–O–Re at 4.05 Å (179°), all opposed.", "This is the lowest state found from ten collinear starts. The list's distances and energies, per Co, are from rougher runs with fewer k-points, on the structure relaxed from parallel spins. With the two compared states relaxed and with the full k-points, the best other state of short period whose large spins aren't parallel lies 31 meV per Co higher. An order that turns over less often, as with two layers up and two down, lies closer to parallel spins, at +16.8 meV per Co with the full k-points, but isn't counted as the best other state. The list leaves out further states, from +89 up.", "The electrons with a U may settle in several states, and this is the lowest that a search found in this cell. The orbitals with a U have less symmetry than the starting structure, and the atoms were free to follow. A run that starts from free atoms' orbitals, with high parallel spins, ends instead in another insulating state. That lies 34 meV per atom above the lowest state that a search of the orbitals finds, with both on a starting guess that a learned potential had relaxed and DFT hadn't.", "The crystal has moments on Re, which has no U, and in our tests on such compounds so narrow a gap in r²SCAN+U was typically a seventh of HSE06's."]}}